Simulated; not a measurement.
{"material": "amorphous Mg₂Ta₂O₇ on monolayer WS₂", "family": "amorphous insulators on monolayer channels", "design": {"channel": "WS2", "host": "Ta", "guest": "Mg", "share": 0.5, "nitrogen": 0}, "what": "one periodic stack of amorphous Mg₂Ta₂O₇ and monolayer WS₂, with two interfaces", "formula": "Mg22Ta22W12H8O81S24", "method": "A stack is periodic, with one perfect trigonal prismatic sheet of 12 formula units between the two faces of a film of the insulator. The film was melted and quenched alone by the learned potential PET-MAD, with every mass set to 25 u, and four hydrogens on each face, which extra anions balance (two H₂O in an oxide). Restraints kept it within 21 Å, the anions apart, and each hydrogen on an anion near its face. That potential, with D3's dispersion, laid the sheet on the film and set the stack's height. Then r²SCAN+rVV10 relaxed its atoms for up to about eight steps at Γ, and r²SCAN at one other k-point lined up the sheet and the film's middle by the potentials at their atoms. The insulator's edges are medians over 6 cells of the glass alone, which PET-MAD quenched and r²SCAN relaxed. They are from PBE0 with 1/ε∞ of exact exchange, in one snapshot of PET-MAD's zero-point and 300 K vibrations. The sheet is cut from the 2H crystal, as r²SCAN+rVV10 relaxes that. Its edges are the free sheet's in HSE06, each moved as spin–orbit coupling moves r²SCAN's. The code is our DFT code, but for the crystal, the spin–orbit shifts and the glass's ε∞, which are VASP's.", "check_against_measurements": {"summary": "This method failed its check, against 20 barriers for holes by photoemission on MoS₂ and WS₂ of one or more layers. A change of insulator was 1.31 eV off (root mean square), where 0.5 was allowed and predicting no change gives 1.28. The values were 1.0 eV off, and the worst, one each of TiO₂ and ZnO, 2.5 eV. Three changes of channel on silica were 0.95 eV off, against 0.57. Six conduction edges by internal photoemission were from 0.4 eV too low to 1.4 eV too high. These figures are from before hydrogen was tethered to the anions in the melt. The channel's gap, which the barrier for electrons subtracts, is unchecked, as are the density, the permittivity and the bonds.", "properties": {}}, "caveats": ["The barriers rest on the dipoles of the film's faces, which the potential and the assumed amount of hydrogen set, and the standard errors leave that out. The potential feels no long-range field, and nothing keeps a film unpolarised. So a stack's barriers are for the film's middle, between faces whose own can differ by 2 eV. An insulator that is grown on a sheet may meet it quite differently, and its screening of the sheet's gap isn't included.", "A stack has a gap if r²SCAN gives it over 0.3 eV at its one k-point. The others are averaged in, and the mean is unsound if they are the majority.", "By our own rule, a cell is partly crystallised if its cations' strongest Bragg peak is over half a perfect crystal's. Glassy ones have 0.15 to 0.4 of it, and some lie between.", "The hybrid's gaps of these glasses can miss those of real films by about 2 eV either way. Silica's is 9.9 eV against a measured 8.9 (Afanas'ev and Stesmans, 2000).", "The quick quench leaves defects in some films, such as molecules of water, or silicon with under four anions."], "this_stack": {"electron_barrier_ev": 1.504, "hole_barrier_ev": 2.698, "r2scan_gap_at_one_k_point_ev": 2.425}, "mean_of_all_stacks": {"electron_barrier_ev": 1.782, "hole_barrier_ev": 2.42, "percent_with_a_gap": 100.0}, "partly_crystallised": false, "strongest_bragg_peak_of_the_cations": 0.273, "closest_pair_across_without_hydrogen": {"atoms": "S–O", "angstrom": 3.04}, "hydrogens_on_no_anion": 0, "oxygens_with_two_or_more_hydrogens": 2, "quench_ps": 14.4, "structure_from_learned_potential": {"lattice_angstrom": [[10.97, 0.0, 0.0], [-5.485, 9.5, 0.0], [0.0, 0.0, 24.247]], "sites_fractional": [["W", 0.1982, 0.7003, 0.0712], ["S", 0.8658, 0.3674, 0.0072], ["S", 0.8647, 0.3666, 0.1356], ["W", 0.3651, 0.0345, 0.0702], ["S", 0.0319, 0.6998, 0.0065], ["S", 0.0322, 0.7009, 0.1355], ["W", 0.1997, 0.2006, 0.0696], ["S", 0.8665, 0.8683, 0.0069], ["S", 0.8663, 0.8689, 0.1354], ["W", 0.3656, 0.5349, 0.0708], ["S", 0.0325, 0.2023, 0.0062], ["S", 0.0351, 0.2013, 0.1341], ["W", 0.5322, 0.8675, 0.0708], ["S", 0.1984, 0.5335, 0.007], ["S", 0.1991, 0.5343, 0.1357], ["W", 0.5325, 0.3673, 0.0704], ["S", 0.1984, 0.0334, 0.0053], ["S", 0.1992, 0.0353, 0.1345], ["W", 0.6994, 0.7017, 0.0712], ["S", 0.3663, 0.3689, 0.0059], ["S", 0.3658, 0.3676, 0.134], ["W", 0.8666, 0.0347, 0.0705], ["S", 0.533, 0.7016, 0.0067], ["S", 0.532, 0.7014, 0.1354], ["W", 0.6982, 0.2004, 0.0708], ["S", 0.3649, 0.8662, 0.0064], ["S", 0.3658, 0.8692, 0.135], ["W", 0.8656, 0.5344, 0.0713], ["S", 0.5326, 0.2006, 0.0059], ["S", 0.5313, 0.2008, 0.1347], ["W", 0.0326, 0.8675, 0.0708], ["S", 0.6995, 0.5357, 0.0066], ["S", 0.6984, 0.5339, 0.1353], ["W", 0.0328, 0.3676, 0.0713], ["S", 0.6992, 0.034, 0.0062], ["S", 0.6991, 0.0339, 0.1345], ["Ta", 0.4798, 0.2483, 0.4276], ["Ta", 0.3624, 0.3871, 0.5351], ["Mg", 0.649, 0.5884, 0.6384], ["Ta", 0.0107, 0.2822, 0.6242], ["O", 0.5729, 0.2569, 0.3556], ["O", 0.0551, 0.1989, 0.3514], ["O", 0.9841, 0.3963, 0.6756], ["O", 0.5561, 0.1376, 0.4502], ["Mg", 0.652, 0.5536, 0.7557], ["Mg", 0.2876, 0.0558, 0.5892], ["Mg", 0.123, 0.4968, 0.7406], ["O", 0.5712, 0.8648, 0.5173], ["O", 0.3816, 0.5696, 0.887], ["Mg", 0.7243, 0.5824, 0.8683], ["O", 0.9288, 0.2665, 0.4504], ["O", 0.2321, 0.2525, 0.2522], ["O", 0.7932, 0.2104, 0.3442], ["Ta", 0.7618, 0.915, 0.6493], ["Ta", 0.293, 0.6565, 0.4444], ["O", 0.2229, 0.3252, 0.4809], ["O", 0.288, 0.0541, 0.2615], ["O", 0.8009, 0.7735, 0.4797], ["O", 0.4498, 0.1112, 0.6927], ["Ta", 0.4949, 0.7063, 0.5637], ["O", 0.3464, 0.8444, 0.4607], ["O", 0.057, 0.9039, 0.8627], ["O", 0.7251, 0.3991, 0.2672], ["O", 0.8613, 0.5216, 0.4949], ["O", 0.728, 0.3259, 0.6266], ["O", 0.4962, 0.6838, 0.4153], ["Ta", 0.3226, 0.3722, 0.6619], ["O", 0.4234, 0.6335, 0.7825], ["O", 0.2464, 0.7137, 0.7148], ["O", 0.7769, 0.5569, 0.6898], ["O", 0.4571, 0.3018, 0.5016], ["Ta", 0.2274, 0.611, 0.312], ["O", 0.8825, 0.5452, 0.3624], ["Ta", 0.4522, 0.5442, 0.3603], ["O", 0.3948, 0.5969, 0.2949], ["O", 0.1093, 0.5504, 0.4668], ["O", 0.9991, 0.0531, 0.4419], ["O", 0.3323, 0.9899, 0.7995], ["O", 0.1795, 0.3686, 0.5834], ["O", 0.6288, 0.987, 0.6336], ["Mg", 0.604, 0.0825, 0.3774], ["O", 0.0838, 0.4553, 0.2829], ["O", 0.4136, 0.9652, 0.3487], ["O", 0.9395, 0.3522, 0.5641], ["O", 0.8122, 0.0092, 0.718], ["Ta", 0.3867, 0.9666, 0.2727], ["O", 0.6267, 0.1411, 0.82], ["Ta", 0.8583, 0.4807, 0.5694], ["Mg", 0.6636, 0.83, 0.4541], ["O", 0.8815, 0.2038, 0.7974], ["O", 0.6271, 0.5772, 0.3263], ["O", 0.4792, 0.0836, 0.5747], ["Ta", 0.8894, 0.1532, 0.3923], ["O", 0.8056, 0.727, 0.7999], ["Mg", 0.7531, 0.2281, 0.2651], ["O", 0.4456, 0.5148, 0.6064], ["O", 0.3288, 0.2518, 0.5983], ["O", 0.2902, 0.1024, 0.4192], ["O", 0.5682, 0.0691, 0.2481], ["O", 0.5229, 0.5656, 0.5112], ["O", 0.785, 0.456, 0.8863], ["O", 0.1684, 0.6235, 0.8891], ["Mg", 0.2079, 0.712, 0.6331], ["Ta", 0.4309, 0.7164, 0.7157], ["Mg", 0.99, 0.6052, 0.4289], ["O", 0.8903, 0.0941, 0.6083], ["O", 0.9735, 0.3515, 0.8859], ["Ta", 0.0178, 0.2269, 0.8546], ["O", 0.3968, 0.7334, 0.6217], ["Mg", 0.4971, 0.1892, 0.7781], ["Ta", 0.9932, 0.9029, 0.4782], ["O", 0.3378, 0.2363, 0.8061], ["Mg", 0.2579, 0.906, 0.4028], ["O", 0.2844, 0.5106, 0.6901], ["O", 0.0225, 0.071, 0.7996], ["O", 0.8902, 0.1797, 0.2388], ["Ta", 0.1916, 0.0336, 0.8101], ["O", 0.2754, 0.7624, 0.2618], ["O", 0.1244, 0.2283, 0.678], ["Mg", 0.5587, 0.7116, 0.8488], ["O", 0.7193, 0.5325, 0.5753], ["Mg", 0.0743, 0.3757, 0.5031], ["O", 0.4733, 0.4165, 0.7062], ["Mg", 0.4989, 0.9944, 0.5074], ["O", 0.6709, 0.3759, 0.7698], ["Mg", 0.8186, 0.3418, 0.834], ["Mg", 0.1881, 0.213, 0.4094], ["O", 0.5201, 0.9076, 0.7385], ["Ta", 0.5863, 0.131, 0.6422], ["Mg", 0.2842, 0.9201, 0.7166], ["Mg", 0.6958, 0.5603, 0.4945], ["O", 0.9133, 0.0584, 0.894], ["O", 0.6825, 0.766, 0.5911], ["O", 0.5442, 0.513, 0.8296], ["Ta", 0.8696, 0.8849, 0.8486], ["O", 0.258, 0.5168, 0.3816], ["O", 0.7159, 0.1945, 0.7125], ["O", 0.7004, 0.9075, 0.821], ["O", 0.1385, 0.972, 0.7381], ["O", 0.0134, 0.635, 0.6007], ["O", 0.6097, 0.73, 0.6907], ["O", 0.6357, 0.4566, 0.4218], ["O", 0.1933, 0.7012, 0.375], ["O", 0.2169, 0.8929, 0.6373], ["O", 0.3816, 0.3571, 0.3811], ["O", 0.9436, 0.4789, 0.7686], ["O", 0.0883, 0.9451, 0.5464], ["O", 0.7378, 0.7553, 0.8987], ["Mg", 0.0677, 0.2676, 0.2766], ["O", 0.0635, 0.8142, 0.4349], ["Ta", 0.7001, 0.4563, 0.3446], ["Ta", 0.8054, 0.4079, 0.714], ["O", 0.9179, 0.8887, 0.6561], ["O", 0.3253, 0.6036, 0.5172], ["Mg", 0.0108, 0.0414, 0.718], ["Ta", 0.6974, 0.0527, 0.7761], ["O", 0.7137, 0.9852, 0.406], ["O", 0.2089, 0.2863, 0.8845], ["O", 0.1746, 0.3871, 0.7944], ["Ta", 0.3366, 0.4135, 0.8319], ["Mg", 0.0236, 0.8217, 0.6158], ["H", 0.7209, 0.4439, 0.2336], ["H", 0.8513, 0.0937, 0.2184], ["H", 0.285, 0.3006, 0.2195], ["H", 0.2512, 0.1706, 0.2577], ["H", 0.1471, 0.6849, 0.868], ["H", 0.8319, 0.4585, 0.92], ["H", 0.305, 0.5914, 0.8918], ["H", 0.0854, 0.5278, 0.8876]]}, "structure_after_r2scan": {"lattice_angstrom": [[10.97, 0.0, 0.0], [-5.485, 9.5, 0.0], [0.0, 0.0, 24.247]], "sites_fractional": [["W", 0.2242, 0.7474, 0.0727], ["S", 0.8923, 0.4155, 0.0084], ["S", 0.8916, 0.4137, 0.1373], ["W", 0.3913, 0.0817, 0.0718], ["S", 0.058, 0.7473, 0.0076], ["S", 0.0585, 0.7488, 0.1375], ["W", 0.2253, 0.2481, 0.0709], ["S", 0.8914, 0.914, 0.0077], ["S", 0.8921, 0.9157, 0.137], ["W", 0.392, 0.582, 0.0724], ["S", 0.0581, 0.2487, 0.0069], ["S", 0.0606, 0.2483, 0.1359], ["W", 0.5578, 0.9145, 0.0721], ["S", 0.2257, 0.5815, 0.008], ["S", 0.2252, 0.581, 0.1374], ["W", 0.5587, 0.4142, 0.0722], ["S", 0.2243, 0.0805, 0.0064], ["S", 0.2247, 0.0823, 0.1359], ["W", 0.7248, 0.7485, 0.0725], ["S", 0.3932, 0.4161, 0.0071], ["S", 0.3914, 0.414, 0.1364], ["W", 0.8921, 0.0818, 0.0716], ["S", 0.5584, 0.7482, 0.0076], ["S", 0.5582, 0.7487, 0.1373], ["W", 0.7242, 0.2476, 0.072], ["S", 0.3904, 0.9136, 0.0075], ["S", 0.3909, 0.9156, 0.137], ["W", 0.8919, 0.5818, 0.0729], ["S", 0.5582, 0.248, 0.007], ["S", 0.5575, 0.2473, 0.1369], ["W", 0.0582, 0.9146, 0.0721], ["S", 0.7255, 0.5818, 0.0081], ["S", 0.7245, 0.5813, 0.1373], ["W", 0.0593, 0.4149, 0.0723], ["S", 0.7246, 0.0812, 0.0068], ["S", 0.7245, 0.0807, 0.1357], ["Ta", 0.4738, 0.233, 0.4257], ["Ta", 0.3539, 0.3696, 0.5345], ["Mg", 0.6371, 0.5711, 0.6382], ["Ta", 0.0013, 0.2671, 0.6239], ["O", 0.5659, 0.2446, 0.3531], ["O", 0.0517, 0.1913, 0.352], ["O", 0.9734, 0.3809, 0.6757], ["O", 0.5501, 0.1223, 0.4481], ["Mg", 0.6441, 0.5397, 0.7564], ["Mg", 0.2781, 0.0396, 0.5886], ["Mg", 0.1133, 0.4831, 0.7401], ["O", 0.5647, 0.8509, 0.5162], ["O", 0.3716, 0.5626, 0.8857], ["Mg", 0.7139, 0.5709, 0.8703], ["O", 0.9188, 0.2461, 0.4531], ["O", 0.244, 0.2536, 0.2552], ["O", 0.7914, 0.204, 0.3462], ["Ta", 0.7517, 0.9004, 0.6484], ["Ta", 0.2848, 0.6425, 0.4424], ["O", 0.2149, 0.3117, 0.4802], ["O", 0.2914, 0.0494, 0.2596], ["O", 0.7929, 0.7592, 0.4785], ["O", 0.4394, 0.097, 0.6919], ["Ta", 0.4858, 0.6913, 0.5622], ["O", 0.3384, 0.8304, 0.4587], ["O", 0.0477, 0.8914, 0.8621], ["O", 0.7325, 0.3881, 0.268], ["O", 0.8557, 0.5115, 0.4945], ["O", 0.7186, 0.311, 0.6262], ["O", 0.4884, 0.6701, 0.4144], ["Ta", 0.3133, 0.3571, 0.6613], ["O", 0.4145, 0.6158, 0.7808], ["O", 0.2372, 0.6988, 0.714], ["O", 0.7669, 0.542, 0.6894], ["O", 0.4464, 0.2837, 0.5], ["Ta", 0.2209, 0.5998, 0.3093], ["O", 0.8767, 0.5439, 0.3616], ["Ta", 0.4433, 0.531, 0.359], ["O", 0.3858, 0.582, 0.2928], ["O", 0.1008, 0.5336, 0.4644], ["O", 0.9928, 0.0378, 0.4402], ["O", 0.322, 0.9772, 0.7986], ["O", 0.1699, 0.3524, 0.5825], ["O", 0.6195, 0.9733, 0.6332], ["Mg", 0.5984, 0.0694, 0.3745], ["O", 0.0763, 0.4441, 0.2801], ["O", 0.4064, 0.9513, 0.3465], ["O", 0.932, 0.3408, 0.5639], ["O", 0.8009, 0.9939, 0.7172], ["Ta", 0.3863, 0.9576, 0.2702], ["O", 0.6144, 0.1251, 0.8194], ["Ta", 0.8496, 0.4671, 0.5687], ["Mg", 0.657, 0.8174, 0.4524], ["O", 0.8711, 0.1904, 0.7968], ["O", 0.6178, 0.5625, 0.3253], ["O", 0.4692, 0.0668, 0.5738], ["Ta", 0.8846, 0.1402, 0.393], ["O", 0.7942, 0.7142, 0.801], ["Mg", 0.7579, 0.2164, 0.2667], ["O", 0.4341, 0.4986, 0.6055], ["O", 0.3206, 0.2362, 0.5978], ["O", 0.2839, 0.0882, 0.417], ["O", 0.5722, 0.0586, 0.251], ["O", 0.5135, 0.5494, 0.5111], ["O", 0.7706, 0.4402, 0.8867], ["O", 0.1522, 0.6156, 0.8869], ["Mg", 0.1989, 0.6969, 0.6324], ["Ta", 0.4218, 0.7013, 0.7144], ["Mg", 0.9827, 0.5922, 0.4282], ["O", 0.8799, 0.0803, 0.6067], ["O", 0.9598, 0.3382, 0.8856], ["Ta", 0.0085, 0.2171, 0.8545], ["O", 0.3883, 0.7169, 0.6213], ["Mg", 0.4866, 0.1755, 0.7775], ["Ta", 0.9854, 0.8878, 0.4773], ["O", 0.3278, 0.225, 0.8055], ["Mg", 0.25, 0.8915, 0.4005], ["O", 0.2738, 0.4944, 0.6892], ["O", 0.0136, 0.0591, 0.7995], ["O", 0.8915, 0.1601, 0.2427], ["Ta", 0.1819, 0.0218, 0.8093], ["O", 0.2716, 0.753, 0.2599], ["O", 0.1142, 0.2133, 0.6771], ["Mg", 0.5503, 0.7007, 0.8482], ["O", 0.7071, 0.5144, 0.575], ["Mg", 0.0676, 0.3628, 0.5034], ["O", 0.4659, 0.404, 0.7052], ["Mg", 0.4914, 0.9798, 0.5059], ["O", 0.6625, 0.362, 0.7703], ["Mg", 0.8039, 0.3262, 0.8335], ["Mg", 0.1833, 0.2001, 0.4091], ["O", 0.5101, 0.8914, 0.7386], ["Ta", 0.576, 0.1169, 0.6414], ["Mg", 0.2727, 0.9053, 0.7164], ["Mg", 0.6883, 0.547, 0.4941], ["O", 0.9055, 0.0488, 0.894], ["O", 0.6725, 0.7495, 0.5907], ["O", 0.5343, 0.4996, 0.8309], ["Ta", 0.8614, 0.8738, 0.8494], ["O", 0.2499, 0.5034, 0.3794], ["O", 0.7047, 0.1801, 0.7123], ["O", 0.6917, 0.8961, 0.8213], ["O", 0.1284, 0.9593, 0.7372], ["O", 0.0028, 0.621, 0.6009], ["O", 0.6014, 0.7165, 0.69], ["O", 0.6309, 0.44, 0.4218], ["O", 0.1869, 0.6879, 0.3732], ["O", 0.2076, 0.8772, 0.6369], ["O", 0.3766, 0.3456, 0.3812], ["O", 0.9344, 0.4657, 0.7684], ["O", 0.0796, 0.9294, 0.5456], ["O", 0.7304, 0.7459, 0.9001], ["Mg", 0.0725, 0.2602, 0.277], ["O", 0.0572, 0.8005, 0.4343], ["Ta", 0.6943, 0.4456, 0.344], ["Ta", 0.7964, 0.3938, 0.7139], ["O", 0.91, 0.8776, 0.6555], ["O", 0.3166, 0.592, 0.5159], ["Mg", 0.9998, 0.0273, 0.7178], ["Ta", 0.6874, 0.0385, 0.7756], ["O", 0.7077, 0.97, 0.4028], ["O", 0.2003, 0.2787, 0.8851], ["O", 0.1631, 0.3737, 0.7944], ["Ta", 0.327, 0.4028, 0.8318], ["Mg", 0.0142, 0.8081, 0.616], ["H", 0.7997, 0.4642, 0.2452], ["H", 0.8536, 0.0716, 0.224], ["H", 0.3063, 0.3138, 0.2266], ["H", 0.2612, 0.1693, 0.2579], ["H", 0.1274, 0.6766, 0.8674], ["H", 0.821, 0.4427, 0.9195], ["H", 0.2947, 0.5833, 0.891], ["H", 0.0703, 0.5196, 0.886]]}, "definitions": "The barrier for holes is the channel's valence edge less the insulator's, and that for electrons is the insulator's conduction edge less the channel's. By our own rule, the glass's valence edge passes over one filled level for every 20 anions, which in oxides usually puts it 0.2 to 0.7 eV under the highest, and with nitrogen can put it further. Its conduction edge passes over up to as many empty levels that are spread over fewer than ten atoms.", "run_times": ["r²SCAN and HSE06 on the channel in our DFT code, 2 runs (3 to 12 atoms): 22 to 28 s each on 16 vCPUs (AMD EPYC, Intel Xeon).", "melt, quench and vibrations of the glass with PET-MAD, 6 runs (110 atoms): 1,496 to 3,610 s each on 4 vCPUs (AMD EPYC).", "r²SCAN relaxation of the glass in our DFT code, 6 runs (110 atoms): 138 to 618 s each on 16 vCPUs (AMD EPYC, Intel Xeon).", "levels of the glass in our DFT code, once with HSE06 and twice with dielectric-dependent PBE0, 6 runs (110 atoms): 251 to 332 s each on 16 vCPUs (AMD EPYC).", "melt and quench of the film with PET-MAD, 16 runs (133 atoms): 2,240 to 2,686 s each on 4 vCPUs (AMD EPYC).", "relaxation of the sheet on the film with PET-MAD and D3, 16 runs (169 atoms): 433 to 660 s each on 4 vCPUs (AMD EPYC).", "r²SCAN+rVV10 relaxation of the stack in our DFT code, 16 runs (169 atoms): 65 to 116 s each on 16 vCPUs (AMD EPYC, Intel Xeon)."]}